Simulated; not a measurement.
{"formula": "Ag2AlGeS4", "space_group": "I-4", "property": "band gap and magnetic moments under pressure", "method": {"name": "r²SCAN, from cells of slightly less and more volume with the shape and atoms relaxed, at 0 K", "program": "dft", "known_error": "In our tests of r²SCAN on nine mostly stiff crystals without moments, the gap's dE/d ln V was on average 1.0 eV from the measured one and its dE/dP 7 meV per GPa, though a soft crystal's error per GPa can be many times that, and those tests say nothing of a magnet's slopes."}, "notes": ["The remaining notes are on the crystal's structure and ground state.", "r²SCAN can choose the wrong magnetic order, or give one to a crystal that really has none."], "caution": "Some of these results are doubtful; see the notes after them.", "values": {"gap_slope_with_pressure_meV_per_GPa": null, "gap_slope_with_log_volume_eV": null, "least_direct_gap_slope_with_log_volume_eV": null, "log_moment_slope_with_log_volume": null, "hydrostatic_bulk_modulus_GPa": null}, "structure": {"cell": {"a": 5.771, "c": 10.757}, "sites": [["Ag", "2a", 0, 0, 0], ["Ag", "2c", 0, 0.5, 0.25], ["Al", "2b", 0, 0, 0.5], ["Ge", "2d", 0, 0.5, 0.75], ["S", "8g", 0.2187, 0.2376, 0.6195]], "relaxed_in": "r²SCAN", "starting_structure": "a calculated one from the Alexandria database"}, "ground_state": {"method": "r²SCAN", "program": "dft", "energy_above_hull_meV_per_atom": 114, "band_gap_eV": 0.19, "magnetic_order": "antiferromagnetic"}, "notes_on_the_results": {"notes": ["Under pressure the cell has a strain that costs next to nothing, so no slope is given.", "Its elastic constants didn't settle whether the structure is mechanically stable, and these results are for it with its symmetry kept.", "The remaining notes are on the crystal's structure and ground state.", "In r²SCAN, a gap as narrow as this crystal's is often half the real one, or less."]}, "run_times": {"this_property": ["r²SCAN relaxation in a fixed cell, 7 runs (16 atoms, 126 k-points, spin-polarised): from 63 s (5 steps) to 2.1 min (6 steps) on 16 vCPUs (Intel Xeon), summing to 12 min."]}}